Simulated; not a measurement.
{"formula": "Co8In", "space_group": "I4/mmm", "property": "orbital make-up of the electronic states", "method": {"name": "r²SCAN, with Löwdin's projections of the states", "program": "our DFT code", "known_error": "In our tests on 61 crystals, our DFT code and VASP agreed within 0.05 eV on a centre and 1 point on a share nine times in ten, but another choice of orbitals often changes a share by 10 to 60% of itself, and typically moves a centre by 0.1 eV, or by 0.3 for an early metal's d and 0.7 for a metal's p."}, "notes": ["Our DFT code projects the states on free atoms' orbitals, made orthogonal by Löwdin's method, and our own script averages over energy, so counts and shares are approximate.", "A shell's centre is the mean energy of the middle 80% of its filled states, over all its element's atoms, and its marks are the means around their 10% and 90% points. Its count includes its share of the bonds, so a formally empty shell has one too.", "Energies are from the Fermi level, and states are counted down to −12 eV, or −17 for In 5s and In 5p. A shell may have gaps between its marks, so its centre is a mean and needn't be a level. Weight in a distant band can pull a mark far out, and the centre too.", "Densities of states are of both spins, and are converged to about 5%, except beside narrow peaks and in dips. Those at the Fermi level are averaged over about 0.1 eV, so beside a steep edge they take in its tail.", "The rest of the states lies in shells that aren't named, such as most elements' outer s, or in no orbital, as between the atoms. Most metals' empty p shells aren't projected on, so their neighbours' counts and shares take in part of that weight.", "These states are calculated without spin–orbit coupling, which would split In 5p.", "The remaining notes are on the crystal's structure and ground state.", "r²SCAN puts the magnetic metals Cr, Fe and Co too low in energy beside many of their compounds, so one that has been made can seem unstable, most of all where that element is among its competing phases.", "r²SCAN can give a metal moments that are too large, or that the real one lacks, and can choose the wrong order."], "structure": {"cell": {"a": 7.682, "c": 3.601}, "sites": [["Co", "8h", 0.3201, 0.3201, 0], ["Co", "8i", 0.3447, 0, 0], ["In", "2a", 0, 0, 0]], "relaxed_in": "r²SCAN", "starting_structure": "a calculated one from the Alexandria database"}, "values": {"filled_shells": {"Co 3d": {"electrons_per_atom": 7.8, "centre_eV": -2.77, "lower_mark_eV": -4.8, "upper_mark_eV": -0.9}, "In 5s": {"electrons_per_atom": 1.3, "centre_eV": -7.12, "lower_mark_eV": -9.6, "upper_mark_eV": -2.6}, "In 5p": {"electrons_per_atom": 2.8, "centre_eV": -4.16, "lower_mark_eV": -7.3, "upper_mark_eV": -1.2}}, "states_at_the_fermi_level_per_eV_per_atom": 0.59, "mean_states_per_eV_per_atom_in_ranges_from_the_fermi_level": {"−1.5 to 0 eV": 1.05, "−0.3 to 0 eV": 0.62, "0 to 0.3 eV": 0.59, "0 to 1.5 eV": 1.08}, "shares_at_the_fermi_level_percent": {"Co 3d": 83, "In 5p": 4, "In 5s": 1, "the rest": 12}, "states_at_the_fermi_level_per_eV_per_atom_of_its_element": {"Co 3d": 0.55, "In 5s": 0.054, "In 5p": 0.22}}, "ground_state": {"method": "r²SCAN", "program": "our DFT code", "energy_above_hull_meV_per_atom": 99, "magnetic_order": "ferromagnetic"}, "notes_on_the_results": {"notes": ["Within 1.5 eV of the Fermi level the density of states, per eV and atom and averaged over about 0.1 eV, is highest (1.60) at the lower end of that range. Within 1.5 eV of the Fermi level it is lowest (0.54) at +0.10 eV."]}, "run_times": {"this_property": ["Our DFT code, r²SCAN single point with density of states (9 atoms, 11×11×11 k-mesh, 20×20×20 k-mesh for the density of states, spin-polarised): 69 s on 16 vCPUs (AMD EPYC)."]}}